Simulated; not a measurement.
{"case": "Cl as an interstitial at the interface of In₀.₅Ga₀.₅As on InP(001)", "method": "The results below are calculated by density functional theory, and not measured. Each follows the name of its functional. The learned potential PET-MAD relaxed 127 starting structures. From its lowest, the roomiest holes, forms found in other regions and displacements of the best, r²SCAN in our DFT code (PAW, 500 eV, Gaussian smearing of 0.1 eV) relaxed 40 to 0.02 eV/Å on a shifted 3×3 k-mesh, and gave the listed sites' values on 7×7. The cell keeps the clean superlattice's size. HSE06, also in our DFT code, ran on the whole cell at r²SCAN's structures. Its value is its difference from r²SCAN on 2×2, added to r²SCAN's. Taking that on 2×2 with another shift instead moves the energies and shifts that are given by up to 0.14 eV. Band edges are the bulk crystal's in the same functional, placed in the cell by the potential at its atoms. A site has spin only where a moment is given, but HSE06 also allows it on the others that have no wide gap. Nothing has spin–orbit coupling.", "check_against_measurements": "Eight partition energies, of B, P and As between Si or Ge and SiGe and of Be and Zn at junctions on GaAs and InP, were compared with values worked out from measured concentrations, after scaling to the measured alloy where that differed. r²SCAN had the preferred side right in all eight and missed them by 0.05 eV (root mean square), and HSE06 by 0.07 eV, against 0.12 eV for guessing no preference. Arsenic was tested only against Ge, and the values on Si are means over two ordered alloys, of which that with 25% Ge gave P no preference. No measurement tested the segregation energies to the interface itself, the shifts, the offsets, any interstitial, any other dopant or host, or any other sort of junction.", "numerical_checks": "In 13 cases at such junctions, r²SCAN single points in VASP came within 0.02 eV of our DFT code's for one segregation energy each and any shift, and a finer k-mesh moved those by up to 0.02 eV. A longer search found no lower site for that energy. In eight more, with Li, Na, Cu, Br, Tl, Pb, Sc and Cd, r²SCAN in VASP came within 0.03 eV.", "limits": "This is one ordered interface at 0 K, with one dopant atom in each cell. It has no steps, dislocations, vacancies, clusters or second phases, which can dominate a real sample, and nothing tests whether so much of the dopant would dissolve.", "interface": "Calculated figures here are r²SCAN's, unless another method is named. The cell is a coherent (001) superlattice of 28 Å of InP and 31 Å of In₀.₅Ga₀.₅As, in the zinc-blende structure, at r²SCAN's lattice constant of InP (a = 5.907 Å). The In₀.₅Ga₀.₅As is stretched by 0.3% in the plane. The In₀.₅Ga₀.₅As is an ordered stand-in for the random alloy, in which every As has two In and two Ga neighbours. Its cations have the CuAu order, along an axis in the interface's plane. At both interfaces the InP ends in In, which bonds to As. The atoms and the period were relaxed in r²SCAN from the ideal lattice's sites. No intermixed or stepped interface was tried, and there are no dislocations.", "definitions": "The segregation energy is that of the cell with Cl on the lowest site found at the interface, less that with it on the lowest found in one side's interior, both as an interstitial. It is negative where the dopant prefers the interface, which reaches from about 3.0 Å under the boundary to 3.0 Å over it. The boundary is the height at which InP, below, meets In₀.₅Ga₀.₅As. The energies in sites count from that lowest site at the interface. Every cell is neutral and has one dopant, so in an interior too the dopants form a sheet. Its carriers can pass to the other side, 1 to 2 nm away, so that reference isn't a bulk crystal's at a set Fermi level. The shift is the rise that the dopant gives to the bands of In₀.₅Ga₀.₅As against those of InP, from the electrostatic potential at each side's deep atoms, followed along its slope to the boundary. Only one of the cell's two interfaces is doped. An offset is the edge of In₀.₅Ga₀.₅As less that of InP. It wasn't tried in place of In, P, As or Ga, where it may lie lower.", "warnings": ["There is no value at a lower density, so how far the results are from a lone dopant's is untested.", "Some of these results are doubtful; see the notes after them."], "dopant_density_in_1e14_per_cm2": 1.43, "segregation_energy_eV": {"from the interior of InP": {"r2SCAN": null, "HSE06": null}, "from the interior of In₀.₅Ga₀.₅As": {"r2SCAN": 0.16, "HSE06": 0.16}}, "band_offset_shift_eV": {"r2SCAN": -0.1, "HSE06": -0.1}, "lowest_site_at_the_interface": {"relaxed_in": "r2SCAN", "place": "the interface", "sort": "as an interstitial", "height_over_the_boundary_A": 2.1, "neighbours": "1 Ga at 2.23 Å, 1 As at 2.78 Å and 1 In at 2.89 Å", "largest_move_of_another_atom_A": 1.3, "moment_muB": {"r2SCAN": 1.0}}, "partition_energy_eV": {"inside In₀.₅Ga₀.₅As less inside InP": {"r2SCAN": null, "HSE06": null}}, "band_offsets_eV": {"r2SCAN": {"clean": {"valence": 0.36, "conduction": -0.4}, "doped": {"valence": 0.26, "conduction": -0.5}}, "HSE06": {"clean": {"valence": 0.4, "conduction": -0.36}, "doped": {"valence": 0.3, "conduction": -0.46}}}, "sites": [{"relaxed_in": "r2SCAN", "place": "the interior of InP", "sort": "as an interstitial", "height_over_the_boundary_A": -15.8, "neighbours": "2 In at 2.43 to 2.89 Å and 1 P at 2.69 Å", "largest_move_of_another_atom_A": 1.1, "moment_muB": {"r2SCAN": 1.0}, "counts_as_the_interface": false, "energy_eV": {"r2SCAN": 0.54, "HSE06": 0.55}}, {"relaxed_in": "r2SCAN", "place": "the interior of InP", "sort": "as an interstitial", "height_over_the_boundary_A": -14.0, "neighbours": "1 P at 2.16 Å and 1 In at 2.67 Å", "largest_move_of_another_atom_A": 1.1, "counts_as_the_interface": false, "energy_eV": {"r2SCAN": 0.61}}, {"relaxed_in": "r2SCAN", "place": "the interface", "sort": "as an interstitial", "height_over_the_boundary_A": -2.3, "neighbours": "1 P at 2.15 Å and 1 In at 2.70 Å", "largest_move_of_another_atom_A": 1.1, "counts_as_the_interface": true, "energy_eV": {"r2SCAN": 0.49}, "band_offset_shift_eV": {"r2SCAN": null}}, {"relaxed_in": "r2SCAN", "place": "the interface", "sort": "as an interstitial", "height_over_the_boundary_A": -0.3, "neighbours": "5 In at 2.63 to 3.01 Å and 2 As at 2.82 Å", "moment_muB": {"r2SCAN": 1.0}, "counts_as_the_interface": true, "energy_eV": {"r2SCAN": 0.59}, "band_offset_shift_eV": {"r2SCAN": -0.35}}, {"relaxed_in": "r2SCAN", "place": "the interface", "sort": "as an interstitial", "height_over_the_boundary_A": 2.1, "neighbours": "1 Ga at 2.23 Å, 1 As at 2.78 Å and 1 In at 2.89 Å", "largest_move_of_another_atom_A": 1.3, "moment_muB": {"r2SCAN": 1.0}, "counts_as_the_interface": true, "energy_eV": {"r2SCAN": 0.0, "HSE06": 0.0}, "band_offset_shift_eV": {"r2SCAN": -0.1, "HSE06": -0.1}}, {"relaxed_in": "r2SCAN", "place": "the interface", "sort": "as an interstitial", "height_over_the_boundary_A": 2.5, "neighbours": "1 Ga at 2.23 Å, 1 As at 2.79 Å and 1 In at 2.89 Å", "largest_move_of_another_atom_A": 1.3, "moment_muB": {"r2SCAN": 1.0}, "counts_as_the_interface": true, "energy_eV": {"r2SCAN": 0.05, "HSE06": 0.04}, "band_offset_shift_eV": {"r2SCAN": 0.1, "HSE06": 0.1}}, {"relaxed_in": "r2SCAN", "place": "the interior of In₀.₅Ga₀.₅As", "sort": "as an interstitial", "height_over_the_boundary_A": 13.8, "neighbours": "1 Ga at 2.24 Å, 1 As at 2.83 Å and 1 In at 2.92 Å", "largest_move_of_another_atom_A": 1.2, "moment_muB": {"r2SCAN": 1.0}, "counts_as_the_interface": false, "energy_eV": {"r2SCAN": -0.16, "HSE06": -0.16}}], "change_in_an_electrons_potential_energy": {"about": "In r²SCAN, with the dopant on that lowest site: the median over the other atoms in slices of 4 Å, against the deep atoms of InP.", "height_over_the_boundary_A": [-26, -22, -19, -14, -10, -6, -2, 2, 6, 10, 14, 18, 22, 26, 29], "eV": [-0.02, -0.01, -0.01, 0.0, 0.01, 0.01, -0.01, -0.1, -0.07, -0.06, -0.05, -0.04, -0.04, -0.03, -0.03]}, "why_null": ["For r²SCAN's segregation energy from InP, HSE06's segregation energy from InP, r²SCAN's partition energy and HSE06's partition energy: the low forms of this sort in the interior of InP all bond across the cell, and the site that is left lies so far above them that it may not be a lone dopant's lowest.", "For a shift in sites: the doped cell has a partly filled band or bent bands, so that the shift depends on where it's read."], "structures": {"about": "Cartesian positions in Å, both relaxed in r²SCAN. The doped one has the lowest site at the interface, and began from PET-MAD's relaxed structure. Atoms count from 1.", "cell": [[8.3534, 0.0, 0.0], [0.0, 8.3534, 0.0], [0.0, 0.0, 59.037]], "boundary_z": 28.12, "clean": ["In 0.000 0.000 0.768", "In 4.177 4.177 0.768", "In 4.176 0.000 0.716", "In 0.000 4.177 0.716", "P 2.101 0.021 2.221", "P 6.277 4.197 2.221", "P 6.252 -0.022 2.221", "P 2.076 4.154 2.221", "In 2.088 2.088 3.721", "In 6.265 6.264 3.720", "In 2.088 6.264 3.679", "In 6.265 2.088 3.679", "P 4.186 2.090 5.176", "P 0.010 6.267 5.176", "P 4.166 6.262 5.176", "P -0.011 2.085 5.176", "In 0.000 -0.001 6.656", "In 4.176 4.176 6.656", "In 4.176 -0.001 6.651", "In 0.000 4.176 6.650", "P 2.089 0.001 8.130", "P 6.266 4.178 8.130", "P 6.264 -0.003 8.130", "P 2.087 4.174 8.130", "In 2.088 2.087 9.609", "In 6.265 6.264 9.609", "In 2.088 6.264 9.604", "In 6.264 2.088 9.604", "P 4.177 2.088 11.083", "P 0.001 6.264 11.083", "P 4.175 6.264 11.083", "P -0.002 2.087 11.083", "In -0.001 -0.001 12.560", "In 4.176 4.176 12.560", "In 4.176 -0.001 12.560", "In 0.000 4.176 12.560", "P 2.088 -0.001 14.037", "P 6.264 4.176 14.037", "P 6.265 -0.001 14.037", "P 2.088 4.176 14.037", "In 2.088 2.088 15.514", "In 6.264 6.264 15.514", "In 2.088 6.264 15.514", "In 6.264 2.088 15.514", "P 4.176 2.087 16.990", "P -0.001 6.263 16.990", "P 4.176 6.265 16.990", "P 0.000 2.089 16.990", "In -0.001 -0.001 18.465", "In 4.176 4.176 18.465", "In 4.176 -0.001 18.469", "In -0.001 4.176 18.469", "P 2.085 -0.002 19.944", "P 6.262 4.175 19.944", "P 6.267 0.001 19.944", "P 2.090 4.178 19.944", "In 2.087 2.088 21.418", "In 6.264 6.265 21.418", "In 2.088 6.265 21.423", "In 6.264 2.088 21.423", "P 4.173 2.078 22.897", "P -0.004 6.255 22.897", "P 4.178 6.275 22.898", "P 0.002 2.098 22.898", "In -0.001 0.000 24.353", "In 4.175 4.177 24.353", "In 4.176 0.000 24.395", "In -0.001 4.177 24.395", "P 2.066 -0.012 25.853", "P 6.242 4.165 25.853", "P 6.285 0.013 25.853", "P 2.109 4.189 25.853", "In 2.088 2.089 27.306", "In 6.264 6.266 27.306", "In 2.088 6.266 27.358", "In 6.265 2.089 27.358", "As 4.150 1.977 28.914", "As -0.026 6.154 28.914", "As 4.202 6.379 28.914", "As 0.026 2.202 28.914", "In -0.002 0.001 30.340", "In 4.175 4.178 30.341", "Ga 4.175 0.001 30.397", "Ga -0.001 4.178 30.397", "As 2.157 -0.106 31.833", "As 6.334 4.071 31.833", "As 6.193 0.108 31.834", "As 2.017 4.284 31.834", "In 2.087 2.089 33.274", "In 6.263 6.266 33.274", "Ga 2.087 6.266 33.320", "Ga 6.264 2.090 33.320", "As 4.248 2.003 34.763", "As 0.071 6.180 34.763", "As 4.103 6.353 34.763", "As -0.073 2.176 34.763", "In -0.001 0.001 36.225", "In 4.175 4.178 36.225", "Ga 4.176 0.001 36.231", "Ga -0.001 4.178 36.231", "As 2.169 -0.085 37.693", "As 6.346 4.092 37.693", "As 6.182 0.087 37.693", "As 2.005 4.264 37.694", "In 2.087 2.089 39.156", "In 6.264 6.266 39.156", "Ga 2.087 6.266 39.161", "Ga 6.264 2.089 39.162", "As 4.258 2.006 40.624", "As 0.081 6.183 40.624", "As 4.094 6.350 40.624", "As -0.083 2.173 40.624", "In -0.001 0.001 42.090", "In 4.176 4.178 42.090", "Ga 4.175 0.001 42.090", "Ga -0.001 4.178 42.090", "As 2.171 -0.082 43.555", "As 6.347 4.094 43.555", "As 6.181 0.084 43.555", "As 2.004 4.261 43.555", "In 2.088 2.089 45.021", "In 6.264 6.266 45.021", "Ga 2.088 6.266 45.021", "Ga 6.265 2.089 45.021", "As 4.260 2.006 46.486", "As 0.083 6.183 46.486", "As 4.093 6.348 46.487", "As -0.084 2.171 46.487", "In -0.001 0.000 47.954", "In 4.176 4.177 47.954", "Ga 4.176 0.000 47.950", "Ga -0.001 4.177 47.950", "As 2.174 -0.081 49.417", "As 6.350 4.095 49.417", "As 6.178 0.083 49.417", "As 2.002 4.259 49.417", "In 2.088 2.089 50.886", "In 6.265 6.266 50.885", "Ga 2.088 6.265 50.879", "Ga 6.265 2.089 50.880", "As 4.263 2.015 52.348", "As 0.086 6.192 52.348", "As 4.090 6.338 52.348", "As -0.087 2.161 52.348", "In 0.000 0.000 53.837", "In 4.177 4.176 53.837", "Ga 4.176 0.000 53.791", "Ga 0.000 4.176 53.791", "As 2.195 -0.071 55.278", "As 6.372 4.106 55.278", "As 6.158 0.070 55.277", "As 1.981 4.247 55.277", "In 2.088 2.088 56.770", "In 6.265 6.265 56.770", "Ga 2.088 6.264 56.714", "Ga 6.265 2.088 56.714", "As 4.289 2.114 58.197", "As 0.112 6.291 58.197", "As 4.064 6.239 58.197", "As -0.112 2.062 58.197"], "doped": ["In 0.008 0.060 0.750", "In 4.185 4.237 0.750", "In 4.185 0.060 0.695", "In 0.008 4.237 0.695", "P 2.110 0.097 2.193", "P 6.287 4.274 2.193", "P 6.261 0.053 2.195", "P 2.084 4.230 2.194", "In 2.101 2.167 3.688", "In 6.278 6.343 3.689", "In 2.101 6.344 3.645", "In 6.278 2.167 3.644", "P 4.201 2.185 5.134", "P 0.024 6.361 5.136", "P 4.180 6.355 5.136", "P 0.003 2.179 5.136", "In 0.017 0.096 6.609", "In 4.194 4.272 6.609", "In 4.194 0.097 6.602", "In 0.018 4.273 6.604", "P 2.109 0.114 8.074", "P 6.284 4.289 8.076", "P 6.281 0.109 8.074", "P 2.106 4.284 8.076", "In 2.111 2.201 9.549", "In 6.286 6.379 9.546", "In 2.112 6.379 9.542", "In 6.286 2.201 9.544", "P 4.201 2.216 11.018", "P 0.024 6.396 11.010", "P 4.198 6.394 11.015", "P 0.022 2.215 11.015", "In 0.027 0.129 12.485", "In 4.203 4.309 12.486", "In 4.203 0.130 12.489", "In 0.026 4.311 12.479", "P 2.113 0.143 13.957", "P 6.295 4.326 13.951", "P 6.295 0.143 13.957", "P 2.112 4.326 13.950", "In 2.113 2.241 15.418", "In 6.299 6.411 15.430", "In 2.116 6.411 15.430", "In 6.303 2.240 15.419", "P 4.208 2.261 16.873", "P 0.031 6.422 16.907", "P 4.208 6.425 16.895", "P 0.032 2.254 16.898", "In 0.036 0.167 18.368", "In 4.213 4.335 18.363", "In 4.210 0.181 18.339", "In 0.036 4.337 18.384", "P 2.137 0.190 19.820", "P 6.292 4.345 19.847", "P 6.286 0.198 19.817", "P 2.135 4.343 19.846", "In 2.134 2.257 21.326", "In 6.273 6.465 21.274", "In 2.164 6.456 21.281", "In 6.295 2.259 21.330", "P 4.212 2.250 22.822", "P 0.039 6.523 22.675", "P 4.224 6.451 22.798", "P 0.040 2.291 22.790", "In 0.054 0.179 24.236", "In 4.216 4.358 24.277", "In 4.220 0.166 24.312", "In 0.023 4.471 24.141", "P 2.103 0.142 25.772", "P 6.360 4.364 25.681", "P 6.352 0.117 25.756", "P 2.057 4.449 25.650", "In 2.062 2.320 27.084", "In 6.317 6.384 27.259", "In 2.108 6.417 27.306", "In 6.499 2.226 27.165", "As 4.299 3.207 28.031", "As 0.008 6.157 28.890", "As 4.230 6.714 28.877", "As 0.130 2.204 28.898", "In 0.043 -0.030 30.346", "In 4.202 4.511 30.328", "Ga 4.129 -0.294 30.879", "Ga 0.030 4.177 30.403", "As 2.002 -0.328 32.113", "As 6.331 4.023 31.815", "As 6.287 0.011 31.969", "As 2.027 4.267 31.880", "In 2.081 2.029 33.295", "In 6.280 6.140 33.377", "Ga 1.956 6.079 33.539", "Ga 6.243 2.051 33.371", "As 4.229 1.946 34.807", "As -0.013 6.058 34.971", "As 4.077 6.267 34.829", "As -0.086 2.146 34.809", "In -0.032 -0.027 36.285", "In 4.158 4.104 36.299", "Ga 4.157 -0.067 36.278", "Ga -0.049 4.062 36.384", "As 2.148 -0.137 37.740", "As 6.295 4.006 37.807", "As 6.153 0.039 37.755", "As 1.993 4.191 37.778", "In 2.073 2.019 39.230", "In 6.241 6.216 39.214", "Ga 2.067 6.216 39.215", "Ga 6.226 2.014 39.257", "As 4.228 1.950 40.709", "As 0.061 6.141 40.674", "As 4.071 6.312 40.679", "As -0.102 2.121 40.687", "In -0.019 -0.047 42.148", "In 4.155 4.142 42.142", "Ga 4.153 -0.049 42.160", "Ga -0.018 4.137 42.138", "As 2.149 -0.117 43.613", "As 6.330 4.067 43.598", "As 6.165 0.051 43.609", "As 1.984 4.234 43.602", "In 2.071 2.064 45.063", "In 6.250 6.235 45.067", "Ga 2.070 6.237 45.070", "Ga 6.250 2.066 45.061", "As 4.245 1.996 46.520", "As 0.067 6.169 46.528", "As 4.078 6.333 46.525", "As -0.099 2.160 46.523", "In -0.013 -0.008 47.985", "In 4.165 4.166 47.987", "Ga 4.166 -0.007 47.979", "Ga -0.012 4.168 47.983", "As 2.164 -0.076 49.440", "As 6.340 4.099 49.443", "As 6.168 0.087 49.442", "As 1.992 4.262 49.444", "In 2.081 2.095 50.906", "In 6.257 6.273 50.904", "Ga 2.082 6.275 50.897", "Ga 6.258 2.097 50.899", "As 4.257 2.038 52.360", "As 0.081 6.215 52.359", "As 4.084 6.359 52.361", "As -0.093 2.182 52.361", "In -0.003 0.024 53.845", "In 4.174 4.201 53.844", "Ga 4.175 0.026 53.797", "Ga -0.002 4.203 53.796", "As 2.195 -0.031 55.276", "As 6.371 4.146 55.276", "As 6.156 0.108 55.278", "As 1.979 4.285 55.278", "In 2.091 2.129 56.765", "In 6.267 6.306 56.765", "Ga 2.091 6.308 56.706", "Ga 6.267 2.131 56.706", "As 4.293 2.172 58.183", "As 0.116 6.349 58.183", "As 4.067 6.295 58.184", "As -0.110 2.118 58.184", "Cl 3.452 1.722 30.222"]}, "notes_on_the_results": {"warnings": ["In r²SCAN a site at the interface is only 0.05 eV over the interface's lowest and gives a shift of +0.10 eV, so the shift hangs on which is taken.", "A form of the main sites' sort that r²SCAN puts up to 1.0 eV lower was set aside, in which an atom beside Cl bonds to one beside its copy in the next cell. Where such forms were tried in a wider cell of bulk-like Si, they didn't survive.", "The lowest site is interstitial or distorted, so its shift may be mostly its own dipole's, which a like site that points the other way would reverse.", "In r²SCAN Cl lies lower inside In₀.₅Ga₀.₅As than on any site that was found at the interface."]}, "run_times": ["r²SCAN relaxation in our DFT code, 42 runs (160 to 161 atoms): 236 to 1,434 s each on 16 vCPUs (AMD EPYC, Intel Xeon).", "search of the dopant's sites with the learned potential PET-MAD (160 atoms): 395 s on 16 vCPUs (AMD EPYC).", "r²SCAN relaxation in our DFT code, 10 runs (161 atoms): 431 to 2,135 s each on 32 vCPUs (AMD EPYC, Intel Xeon).", "r²SCAN single point in our DFT code, 9 runs (160 to 161 atoms): 206 to 474 s each on 32 vCPUs (AMD EPYC, Intel Xeon).", "r²SCAN single point in our DFT code, 5 runs (161 atoms): 579 to 1,167 s each on 60 vCPUs (AMD EPYC, Intel Xeon).", "HSE06 single point in our DFT code, 2 runs (160 atoms): 180 to 208 s each on 32 vCPUs (AMD EPYC).", "HSE06 single point in our DFT code, 8 runs (161 atoms): 177 to 380 s each on 60 vCPUs (AMD EPYC, Intel Xeon).", "r²SCAN single point in our DFT code, 10 runs (160 to 161 atoms): 90 to 486 s each on 16 vCPUs (AMD EPYC, Intel Xeon).", "r²SCAN band edges of a bulk crystal in our DFT code, 4 runs (2 to 8 atoms): 5 to 19 s each on 16 vCPUs (AMD EPYC).", "HSE06 band edges of a bulk crystal in our DFT code, 2 runs (2 to 8 atoms): 9 to 37 s each on 16 vCPUs (AMD EPYC)."]}